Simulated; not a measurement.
{"formula": "Cu2SiS3", "space_group": "Cc", "property": "surface energy and band edges", "of": {"face": "(1 1 0)", "terminations": ["Cu, with S at 0.30 Å and Cu at 0.90 Å beneath it as cut", "S, with Cu at 0.16 Å beneath it as cut"]}, "method": {"name": "r²SCAN on a slab", "program": "dft"}, "notes": ["The cut breaks 12.5 Cu–S (2.26 to 2.32 Å) bonds per nm², for the two new faces together.", "The slab's two sides differ, so its energy and stress are their means, and any pair of numbers is in the order of the terminations.", "The slab is bare and stoichiometric. A learned potential (PET-OMat) chose its cut.", "The remaining notes are on the crystal's structure and ground state.", "A crystal with this formula and space group has been made, but this one began from another, predicted structure, and needn't have the same arrangement of atoms.", "r²SCAN puts Cu's and Ag's filled d levels too high, so such a compound's gap is typically 0.6 to 1.1 eV too narrow, and can close."], "caution": "Some of these results are doubtful; see the notes after them.", "values": {"mean_surface_energy_J_per_m2": null, "ionisation_energy_eV": null, "electron_affinity_eV": null}, "structure": {"cell": {"a": 10.975, "b": 6.319, "c": 7.01, "beta": 120.54}, "sites": [["Cu", "4a", 0, 0.0807, 0], ["Cu", "4a", 0.1671, 0.4139, 0.5263], ["Si", "4a", 0.3163, 0.0831, 0.9914], ["S", "4a", 0.1274, 0.0865, 0.3744], ["S", "4a", 0.2924, 0.4044, 0.9005], ["S", "4a", 0.4456, 0.0746, 0.3682]], "relaxed_in": "r²SCAN", "starting_structure": "a calculated one from the Alexandria database", "slab": {"atoms": 36, "thickness_A": 15.8, "surface_cell": {"a": 6.33, "b": 7.01, "gamma": 116.1}}}, "ground_state": {"method": "r²SCAN", "program": "dft", "energy_above_hull_meV_per_atom": 22, "magnetic_order": "none"}, "notes_on_the_results": {"notes": ["As cut, the slab seems to have an electric field inside, from a polar cut or from charge that passes between its sides, and it wasn't relaxed. Another termination of this face needn't have one. Such a field tilts a slab's levels, and makes its energy depend on its thickness. So its figures are unreliable, and none is given as a value.", "The remaining notes are on the crystal's structure and ground state.", "Another structure of this formula, one from the Materials Project in space group Cc too but with its atoms arranged differently, lies 16 meV per atom below the crystal."], "on_the_method": {"known_error": "None applies, since it gives no value."}}, "run_times": {"this_property": ["The learned potential PET-OMat, first guess at the structure, which DFT may not use (12 atoms): 10 s on 4 vCPUs (AMD EPYC).", "The learned potential PET-OMat, screening and relaxations of candidate slabs, 6 runs (at most 128 atoms): from 64 s (1 face) to 5.9 min (15 faces) on 16 vCPUs, summing to 15 min.", "r²SCAN single point, 25 runs: from 27 s (48 atoms, 6 k-points, cell with vacuum) to 7.8 min (60 atoms, 54 k-points, cell with vacuum) on 16 vCPUs, summing to 44 min.", "r²SCAN single point, 6 runs (12 atoms): from 23 s (140 k-points) to 40 s (180 k-points) on 4 vCPUs, summing to 3.4 min.", "r²SCAN relaxation in a fixed cell, 2 runs (8 k-points, cell with vacuum): 1.9 min (72 atoms, 5 steps) and 2.2 min (48 atoms, 12 steps) on 16 vCPUs.", "r²SCAN single point with band energies (72 atoms, 15 k-points, bands at 17 k-points, cell with vacuum): 3.9 min on 16 vCPUs (Intel Xeon).", "r²SCAN single point with band energies, 2 runs (12 atoms, bands at 1 k-point): 16 s (75 k-points) and 19 s (100 k-points) on 4 vCPUs (Intel Xeon).", "HSE06 single point with band energies (12 atoms, 75 k-points, bands at 2 k-points): 45 s on 16 vCPUs (Intel Xeon).", "HSE06 single point (48 atoms, 6 k-points, cell with vacuum): 3.2 min on 16 vCPUs (Intel Xeon).", "Together these used 19 vCPU-hours.", "These runs were for 9 cuts of its faces together."]}}